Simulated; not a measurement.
{"formula": "Sr2Sn", "space_group": "Pnma", "property": "relaxed structure and formation energy", "method": {"name": "r²SCAN", "program": "dft", "known_error": "On alloys and other crystals with few anions or none in our tests, it missed measured formation enthalpies by 0.05 eV per atom and volumes by 1.5% on average."}, "notes": ["A learned potential took the relaxation's first steps, and DFT finished it. No distortion of lower symmetry was looked for, except any that an order of spins or orbitals brings, so the crystal may be unstable against one.", "The values with spin–orbit coupling rest on a further run, with no atom moved. All the others leave it out.", "The hull is built from a list of measured and predicted phases of these elements, in the same method. Most of those were relaxed by a learned potential and then loosely by DFT, which in a few left the potential's cell as it was.", "A label such as Sr1 counts that element's sites, in the structure's order."], "caution": "Some of these results are doubtful; see the notes after them.", "values": {"formation_energy_eV_per_atom": -0.753, "energy_above_hull_meV_per_atom": 0, "cohesive_energy_eV_per_atom": 3.04, "band_gap_eV": 0.52, "gap_is_direct": true, "least_direct_gap_eV": 0.52, "density_g_per_cm3": 4.25, "volume_Å3_per_atom": 38.3, "magnetic_order": "none", "formation_energy_with_spin_orbit_eV_per_atom": -0.755, "band_gap_with_spin_orbit_eV": 0.5, "least_direct_gap_with_spin_orbit_eV": 0.5, "dimensions_of_bonding": 3, "is_polar": false, "nearest_neighbours_Å": {"Sr–Sn": 3.33}, "neighbours": {"Sr1": "5 Sn (1 at 3.48, 2 at 3.62 and 2 at 3.96 Å) and 10 Sr at 3.95 to 4.53 Å", "Sr2": "4 Sn (1 at 3.33, 2 at 3.34 and 1 at 3.42 Å) and 8 Sr at 3.95 to 4.15 Å", "Sn": "9 Sr at 3.33 to 3.96 Å"}, "lowest_mixture_of_other_formulas": [{"formula": "Sr9Sn5", "space_group": "R-3", "share_of_atoms": 0.667, "formation_energy_eV_per_atom": -0.736, "structure_is_by_analogy": true}, {"formula": "Sr5Sn2", "space_group": "C2/c", "share_of_atoms": 0.333, "formation_energy_eV_per_atom": -0.591, "structure_is_from": "Alexandria"}], "energy_above_that_mixture_meV_per_atom": -65}, "measured": ["Measured at an unlisted temperature: a = 8.402 Å, b = 5.378 Å and c = 10.078 Å (Widera and Schäfer, Journal of the Less-Common Metals 77, 29, 1981; COD 1528200). The relaxed volume is 0.9% larger. In the measured cell, the relaxed fractional coordinates put every atom within 0.03 Å of its measured place.", "The measured melting point is 1568 K (quoted by Wang, thesis, 2014).", "Measured: density 4.29 g/cm³ (NiSiTi type, X-ray diffraction).", "Measured: volume 37.95 Å³/atom (diffraction).", "Measured: volume 37.94 Å³/atom (diffraction)."], "structure": {"cell": {"a": 8.461, "b": 5.377, "c": 10.101}, "sites": [["Sr", "4c", 0.0206, 0.25, 0.1794], ["Sr", "4c", 0.1544, 0.25, 0.5744], ["Sn", "4c", 0.2518, 0.25, 0.8941]], "relaxed_in": "r²SCAN", "before_relaxation": {"source": "a measured one from the Crystallography Open Database", "space_group": "Pnma", "cell": {"a": 8.402, "b": 5.378, "c": 10.078}, "sites": [["Sr", "4c", 0.0213, 0.25, 0.1808], ["Sr", "4c", 0.1561, 0.25, 0.5723], ["Sn", "4c", 0.2512, 0.25, 0.8932]]}}, "notes_on_the_results": {"notes": ["With a gap as narrow as this crystal's, r²SCAN can put the wrong valley lowest, as it does in Ge.", "The formation energy is relative to fcc Sr (ferromagnetic in r²SCAN, unlike the real metal; the moments lower it by about 8 meV per atom) and grey Sn.", "Learned potentials relaxed some other structures of this formula and put them higher, and DFT didn't calculate them, so one may still be lower. The nearest are in space groups Fm-3m and P6_3/mmc, and are estimated to lie about 25 and 50 meV per atom higher.", "The relaxed crystal is itself among the listed phases, one from the Materials Project, and the Materials Project or the COD lists a sample in its space group.", "No moments survive from a start with parallel spins.", "The band gap is direct, at Γ.", "At its size, the gap in r²SCAN is typically 20 to 40% too narrow, by our tests, and can be under half the real one."]}, "run_times": {"relaxation_and_ground_state": ["r²SCAN single point, 2 runs (12 atoms): 7 s (45 k-points) and 29 s (24 k-points, spin-polarised) on 4 vCPUs (AMD EPYC).", "r²SCAN relaxation, 2 runs (12 atoms): 23 s (90 k-points, 2 steps) and 36 s (54 k-points, 6 steps) on 16 vCPUs.", "r²SCAN single point with band energies (12 atoms, 54 k-points, bands at 84 k-points): 16 s on 16 vCPUs (AMD EPYC).", "r²SCAN single point with band energies (12 atoms, 54 k-points, bands at 4 k-points): 11 s on 4 vCPUs (AMD EPYC).", "r²SCAN+SOC single point with band energies (12 atoms, 45 k-points, bands at 12 k-points): 57 s on 16 vCPUs (AMD EPYC).", "Together these used 38 vCPU-minutes."]}}